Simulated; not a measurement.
{"formula": "Ti5Bi", "space_group": "Cmmm", "property": "plasma frequency and Fermi velocity", "method": {"name": "r²SCAN", "program": "The DFT code and BoltzTraP2 26.3.1", "known_error": "In our tests on 28 metals, its plasma frequencies missed the measured ones by 13% in the median and were mostly too high, most of all in the magnets Fe and FeSn, at 1.7 and 2.6 times the measured."}, "notes": ["BoltzTraP2 interpolated the bands from 1901 irreducible k-points. The sums over the Fermi surface are at 300 K, without spin–orbit coupling. The plasma frequency is Drude's, unscreened. All electrons are taken to have one mean free path λ, which isn't calculated. Correlations that make electrons heavier are left out.", "These are the figures of the magnetic order that is given, and can change much with that order.", "The remaining notes are on the crystal's structure and ground state.", "r²SCAN can give a metal moments that are too large, or that the real one lacks, and can choose the wrong order."], "values": {"plasma_frequency_eV": 1.99, "rms_fermi_velocity_1e5_m_per_s": 1.82, "resistivity_times_mean_free_path_1e-16_ohm_m2": 24.4, "lowest_plasma_frequency_eV": 1.48, "highest_plasma_frequency_eV": 2.29, "resistivity_times_mean_free_path_along_best_axis_1e-16_ohm_m2": 19.6, "resistivity_times_mean_free_path_along_worst_axis_1e-16_ohm_m2": 44.5}, "structure": {"cell": {"a": 4.15, "b": 13.269, "c": 4.045}, "sites": [["Ti", "2a", 0, 0, 0], ["Ti", "4i", 0, 0.3243, 0], ["Ti", "4j", 0, 0.1764, 0.5], ["Bi", "2c", 0.5, 0, 0.5]], "relaxed_in": "r²SCAN", "starting_structure": "a calculated one from the Alexandria database"}, "ground_state": {"method": "r²SCAN", "program": "dft", "energy_above_hull_meV_per_atom": 19, "magnetic_order": "antiferromagnetic"}, "notes_on_the_results": {"notes": ["The plasma frequency is 2.29 eV along a, 2.10 along c and 1.48 along b, with a root mean square of 1.99. On their own k-mesh, these sums have 0.84 states per eV and atom at the Fermi level.", "The resistivity times λ is 19.6 × 10⁻¹⁶ Ω m² along a, 20.2 along c and 44.5 along b, with a harmonic mean of 24.4."]}, "run_times": {"this_property": ["r²SCAN single point with band energies, 9 runs (12 atoms, 360 k-points, spin-polarised): from 31 s (bands at 95 k-points) to 67 s (bands at 663 k-points) on 16 vCPUs (AMD EPYC), summing to 6.9 min.", "BoltzTraP2, band interpolation and Boltzmann transport, 4 runs (12 atoms): from 5 s (18 bands, 95 irreducible k-points) to 20 s (20 bands, 1,901 irreducible k-points) on 4 vCPUs (AMD EPYC), summing to 39 s.", "Together these used 1.9 vCPU-hours."]}}